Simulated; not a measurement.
{"formula": "Hf2TiRh3", "space_group": "Immm", "property": "optical response and colour of a metal", "method": {"name": "r²SCAN", "program": "dft", "known_error": "In our tests on 21 metals, its reflectance near 633 nm missed the measured one by 4 percentage points in the median, but by 19 to 28 in copper, TiN and AuAl₂, and in an earlier test by 38 in VN."}, "notes": ["The spectrum is that of independent particles, without local fields or spin–orbit coupling. The free electrons' damping isn't calculated, but taken as 0.1 eV. The transitions between bands are smeared by 0.1 eV, and their lifetimes, which would smooth peaks and dips, are left out.", "A reflectance is a flat surface's at normal incidence, and the colour is that of its mirror reflection in daylight. They and ε are means over polarisations. The film is free-standing and has that mean ε, and the sunlight is AM1.5G. The sphere is far smaller than the wavelength, and a value for a range is a mean over photon energy. The dip is the lowest clear local minimum from 390 to 750 nm, and its place is only rough.", "The lowest plasmon is taken as the first energy at which ε₁ rises through zero with an ε₂ under 2, or under 5 if that zero is sharp. The strongest peak of energy loss can lie far higher. Over 8 eV ε₁ often grazes zero, so the plasmon can be many eV wide, and another zero could have counted. Its energy hasn't been tested against measurement."], "structure": {"cell": {"a": 3.144, "b": 4.334, "c": 14.681}, "sites": [["Hf", "4i", 0, 0, 0.3262], ["Ti", "2b", 0, 0.5, 0.5], ["Rh", "2d", 0.5, 0, 0.5], ["Rh", "4i", 0, 0, 0.1394]], "relaxed_in": "r²SCAN", "starting_structure": "a guess, made by putting other elements into another crystal's structure, and relaxing or resizing it with learned potentials"}, "values": {"unscreened_plasma_energy_of_free_electrons_eV": 3.59, "least_unscreened_plasma_energy_over_polarisations_eV": 2.51, "polarisation_of_plasmon_and_onset": "along a", "lowest_plasmon_eV": 12.56, "interband_onset_eV": null, "reflectance_percent": {"450 nm": 49, "550 nm": 51, "633 nm": 52, "650 nm": 52}, "permittivity_at_633_nm": {"ε1": 7.3, "ε2": 22}, "dip_in_reflectance": {"wavelength_nm": 400, "reflectance_percent": 47}, "interband_ε2": {"0.5 eV": 51, "0.75 eV": 42, "1 eV": 33, "1.25 eV": 24, "1.5 eV": 24, "2 eV": 22, "3 eV": 17, "5 eV": 12}, "colour_CIELAB": {"L*": 77, "a*": 0, "b*": 2, "C*": 2}, "sunlight_absorbed_by_an_opaque_piece_percent": 45, "daylight_through_a_10_nm_film_percent": 21, "width_of_hyperbolic_range_eV": 0.0, "absorption_of_a_small_sphere_in_water_um2_per_um3": {"400 to 700 nm": 11, "700 to 1350 nm": 4.8}, "mean_interband_ε2_from_800_to_2500_nm": 34}, "ground_state": {"method": "r²SCAN", "program": "dft", "energy_above_hull_meV_per_atom": 0, "magnetic_order": "none"}, "notes_on_the_results": {"notes": ["The DFT code found the electrons' ground state again for the spectrum, with its own PAW datasets, at the structure that an earlier build had relaxed. The spectrum's ε₁ includes, at each photon energy, the part from the empty bands above those that are summed, and from the atoms' cores where their datasets allow that.", "The free electrons' plasma energy is 3.59 eV (4.0 along a, 4.0 along b and 2.5 along c). The plasmon is given for light polarised along a, where the crystal conducts best. That polarisation's ε₁ first rises through zero at 1.36 eV, but with an ε₂ of 25 that is too damped to count as a plasmon. The lowest zero that is sharp, or has little loss, is the plasmon at 12.56 eV.", "For light polarised along a, the ε₂ of the transitions between bands is already over 1 at 0.3 eV, the lowest energy that is looked at, so no onset is given. A clear window, in which it stays under 1 just above the plasmon, is looked for only where the plasmon lies under 5 eV.", "At 633 nm, depending on the polarisation, it reflects 50% along a, 54% along b and 52% along c, a contrast of 3 points by the unrounded values.", "The absorption of a small sphere of it in water has no strong, clear peak between 0.5 and 5 eV, but rises to 45 μm² per μm³ by 5 eV. The sphere's plasmon needs ε₁ near −3.5 and a small ε₂.", "From 0.33 eV to 1.36 eV, ε₁ is negative for one polarisation and positive for another, and that is the widest of several such stretches. But to count as hyperbolic it has to be larger in size than ε₂ in both, and no such range is 0.05 eV wide. Within that stretch it comes nearest at 0.48 eV, where ε is −53 + 83i along a, −18 + 60i along b and 26 + 43i along c."]}, "run_times": {"this_property": ["r²SCAN single point with independent-particle optics (6 atoms, 560 k-points, 61 empty bands, k·p interpolation between 140 of the k-points): 50 s on 16 vCPUs (Intel Xeon)."]}}